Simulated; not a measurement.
{"material": "amorphous Hf₈₄Al₈La₈ oxide", "family": "amorphous high-κ oxides", "design": {"base": "Hf", "second": "La", "second_percent": 8, "third": "Al", "third_percent": 8, "fourth": null, "fourth_percent": 0, "nitrogen": 0}, "nominal_atomic_percent": {"Al": 2.74, "Hf": 28.77, "La": 2.74, "O": 65.75}, "method": "One cell of this glass, which learned potentials quenched from the melt and DFT then relaxed. One cell's values scatter about the glass's. Springs kept the hot anions from pairing. So fast a quench leaves more disorder than a real glass has, and the composition may really crystallise or unmix. VASP then calculated the cells in r²SCAN+rVV10 at one k-point, without spin. A cell counts as relaxed if no force is over 0.15 eV/Å. A learned potential proposes how the ions follow a strain or a field, and directions in which it slides are pinned. That can leave one cell's modulus a fifth too high. The moduli are Voigt's averages, an upper bound. Neighbours are counted within 1.32 times the cation's usual distance to its three nearest anions, and their means are over the cations. The mean bond length averages each kind of bond's median. The formation energy is from the elements' crystals and molecules, whose runs had their own cutoff and k-meshes, with no correction. The electrons' responses are plain r²SCAN's. The spectrum is of independent electrons on a finer mesh, with the empty bands raised by HSE06's shift. Tauc's line is fitted where α is 30,000 to 200,000 per cm, and no gap is given where it ends well below the cells' lowest transitions. The index is at 633 nm, from ε∞ in a finite field, with that spectrum's dispersion.", "check_against_measurements": {"summary": "Against measurements on dense films and bulk glasses of oxides and oxynitrides, this method's mean error, and its root-mean-square error in a change, were: density 1% low and 5% (45 cases); Young's modulus 18% low and 21% (29 cases); index 1% high and 3% (34 cases); dielectric constant κ 3% low and 37% (76 cases); Tauc gap 13% low and 23% (31 cases, and 1 with no value). Over amorphous materials of all sorts, they were 1% high and 2% for 50 bond lengths, and 1% high and 13% for 53 coordination numbers. No formation energy or thermal conductivity was compared.", "properties": {"density": {"bar": "met", "least_change_taken_as_resolved": "12%"}, "Young's modulus": {"bar": "missed, with an error in a change of 21% (23% among films), against a bar of 11% and 64% for predicting no change", "least_change_taken_as_resolved": "26%"}, "refractive index": {"bar": "missed, with an error in a change of 4.1% among films, against a bar of 3.5% and 19% for predicting no change", "least_change_taken_as_resolved": "7%"}, "dielectric constant κ": {"bar": "missed, with an error in a change of 37% (45% among films), against a bar of 15% and 90% for predicting no change", "least_change_taken_as_resolved": "57%"}, "Tauc gap": {"bar": "missed, with an error in a change of 23%, against a bar of 9% and 39% for predicting no change", "least_change_taken_as_resolved": "26%"}, "mean bond length": {"bar": "missed, with an error in a change of 2.7% among films, against a bar of 2% and 22% for predicting no change", "least_change_taken_as_resolved": "4%"}, "mean coordination number": {"bar": "missed, with an error in a change of 13% (15% among films), against a bar of 10% and 69% for predicting no change", "least_change_taken_as_resolved": "17%"}}}, "atoms_in_the_cell": {"Al": 2, "Hf": 29, "La": 2, "O": 64}, "density_g_per_cm3": 8.652, "youngs_modulus_gpa": 122.761, "mean_coordination": 6.152, "mean_bond_length_angstrom": 2.107, "formation_energy_ev_per_atom": -3.684, "static_dielectric_constant": 17.635, "refractive_index": 2.037, "tauc_gap_ev": 5.424, "bulk_modulus_gpa": 114.137, "shear_modulus_gpa": 46.474, "electronic_dielectric_constant": 4.033, "hse06_gap_between_levels_at_gamma_ev": 5.052, "failures": [], "structure_from_the_learned_potential": {"cubic_cell_side_angstrom": 10.831, "positions_angstrom": {"Al": [[3.236, 8.719, 2.025], [8.386, 5.021, 3.684]], "Hf": [[8.94, 0.159, 1.284], [7.841, 2.482, 6.5], [8.671, 10.254, 4.403], [3.201, 7.711, 10.116], [3.334, 9.933, 7.152], [1.479, 0.817, 2.339], [3.961, 2.689, 1.815], [5.377, 8.608, 4.8], [3.39, 6.41, 6.218], [10.147, 4.666, 6.442], [3.524, 1.469, 9.621], [6.526, 10.568, 7.475], [7.888, 7.901, 2.164], [8.568, 8.61, 9.692], [5.577, 10.412, 1.477], [2.199, 4.984, 0.999], [5.057, 4.773, 8.877], [7.463, 6.634, 6.868], [7.08, 2.516, 2.766], [4.479, 1.411, 4.87], [0.973, 1.833, 6.809], [10.742, 3.419, 2.862], [0.06, 8.079, 6.46], [5.708, 5.288, 1.149], [0.134, 1.998, 10.216], [6.985, 2.466, 10.084], [1.626, 4.512, 8.729], [0.676, 9.902, 9.13], [5.646, 4.574, 4.897]], "La": [[0.287, 7.677, 1.914], [9.203, 5.172, 10.095]], "O": [[2.764, 1.029, 6.079], [7.993, 6.879, 8.841], [7.247, 8.958, 3.837], [9.49, 9.457, 2.476], [1.413, 6.675, 6.044], [5.649, 2.584, 6.053], [5.889, 0.746, 3.121], [9.891, 2.458, 6.345], [0.513, 1.711, 3.862], [10.208, 9.259, 5.077], [1.93, 2.453, 8.645], [8.989, 2.758, 10.086], [5.153, 2.784, 9.065], [9.132, 7.443, 0.452], [5.08, 6.674, 4.85], [6.243, 7.108, 1.58], [9.026, 6.552, 2.981], [10.069, 4.519, 4.414], [3.317, 3.488, 10.689], [3.289, 1.166, 3.105], [4.636, 6.127, 10.336], [7.616, 3.211, 4.607], [3.515, 8.488, 5.654], [7.467, 5.682, 5.113], [1.781, 1.043, 0.208], [2.539, 10.655, 8.939], [2.624, 7.119, 1.601], [8.326, 4.301, 7.331], [5.097, 10.504, 5.769], [1.289, 9.583, 7.126], [1.946, 6.029, 10.115], [0.5, 5.279, 2.002], [4.515, 1.038, 0.535], [5.04, 2.999, 3.603], [8.826, 3.692, 2.258], [0.595, 3.898, 10.481], [0.007, 0.954, 8.429], [5.781, 5.476, 7.166], [3.567, 8.133, 8.224], [8.545, 0.987, 3.16], [7.262, 1.19, 0.827], [6.659, 4.808, 2.944], [4.118, 9.127, 0.511], [6.814, 4.588, 10.142], [9.849, 10.291, 10.434], [1.179, 3.812, 6.723], [9.456, 6.664, 6.376], [7.312, 1.508, 8.266], [1.896, 3.099, 2.074], [10.701, 5.337, 8.335], [10.458, 1.578, 1.372], [4.627, 9.224, 2.981], [5.911, 3.161, 1.116], [7.858, 0.395, 5.967], [6.684, 8.499, 6.517], [4.759, 0.248, 8.255], [3.975, 4.809, 2.005], [7.351, 9.541, 0.911], [1.764, 9.636, 2.424], [3.693, 4.697, 5.324], [1.364, 8.575, 10.438], [10.054, 8.646, 8.308], [7.072, 9.636, 9.066], [3.313, 5.284, 7.986]]}}, "structure_relaxed_by_dft": {"cubic_cell_side_angstrom": 10.783, "positions_angstrom": {"Al": [[3.247, 8.671, 2.011], [8.35, 5.004, 3.675]], "Hf": [[8.898, 0.187, 1.276], [7.779, 2.48, 6.481], [8.667, 10.232, 4.379], [3.18, 7.683, 10.048], [3.305, 9.887, 7.087], [1.468, 0.801, 2.351], [3.948, 2.675, 1.794], [5.362, 8.573, 4.767], [3.395, 6.4, 6.211], [10.094, 4.648, 6.423], [3.503, 1.432, 9.553], [6.498, 10.515, 7.43], [7.864, 7.874, 2.183], [8.514, 8.575, 9.682], [5.568, 10.369, 1.442], [2.194, 4.968, 0.995], [5.023, 4.751, 8.839], [7.428, 6.588, 6.863], [7.043, 2.525, 2.757], [4.463, 1.405, 4.835], [0.95, 1.813, 6.72], [10.694, 3.401, 2.845], [0.06, 8.034, 6.45], [5.687, 5.287, 1.133], [0.13, 1.965, 10.164], [6.939, 2.458, 10.039], [1.615, 4.462, 8.689], [0.664, 9.85, 9.09], [5.602, 4.577, 4.867]], "La": [[0.297, 7.649, 1.936], [9.192, 5.148, 10.118]], "O": [[2.757, 1.002, 6.037], [7.945, 6.852, 8.837], [7.23, 8.951, 3.836], [9.459, 9.441, 2.466], [1.402, 6.621, 6.058], [5.634, 2.573, 6.03], [5.866, 0.75, 3.1], [9.82, 2.467, 6.332], [0.528, 1.699, 3.914], [10.188, 9.206, 5.044], [1.93, 2.407, 8.586], [8.951, 2.718, 10.066], [5.127, 2.769, 9.016], [9.108, 7.404, 0.479], [5.031, 6.645, 4.796], [6.196, 7.104, 1.624], [9.01, 6.537, 2.999], [10.021, 4.493, 4.398], [3.299, 3.489, 10.618], [3.281, 1.151, 3.086], [4.62, 6.127, 10.286], [7.585, 3.23, 4.585], [3.481, 8.458, 5.597], [7.415, 5.696, 5.074], [1.771, 1.015, 0.212], [2.56, 10.523, 8.932], [2.636, 7.072, 1.589], [8.234, 4.317, 7.288], [5.08, 10.452, 5.731], [1.272, 9.56, 7.084], [1.938, 6.0, 10.06], [0.474, 5.253, 1.979], [4.498, 1.037, 0.512], [5.019, 2.995, 3.578], [8.785, 3.695, 2.223], [0.596, 3.861, 10.44], [0.014, 0.939, 8.366], [5.705, 5.482, 7.117], [3.549, 8.027, 8.128], [8.507, 1.014, 3.137], [7.194, 1.15, 0.803], [6.638, 4.791, 2.912], [4.114, 9.087, 0.491], [6.79, 4.574, 10.096], [9.819, 10.291, 10.381], [1.169, 3.784, 6.688], [9.406, 6.634, 6.356], [7.28, 1.493, 8.237], [1.891, 3.075, 2.07], [10.633, 5.296, 8.32], [10.429, 1.59, 1.399], [4.626, 9.2, 2.956], [5.887, 3.153, 1.098], [7.829, 0.4, 5.934], [6.645, 8.455, 6.493], [4.729, 0.257, 8.197], [3.968, 4.785, 1.994], [7.354, 9.479, 0.887], [1.779, 9.583, 2.425], [3.654, 4.666, 5.305], [1.338, 8.513, 10.403], [10.005, 8.588, 8.289], [7.019, 9.59, 9.031], [3.29, 5.228, 7.951]]}}, "run_times": ["melt and quench on the learned potential PET-MAD-S 1.6 (with VASP's single points, to correct its pressure), 6 runs (97 to 102 atoms): 6,976 to 9,475 s each on 4 vCPUs (AMD EPYC).", "r²SCAN+rVV10 relaxation in VASP, 6 runs (97 to 102 atoms): 514 to 1,126 s each on 16 vCPUs (AMD EPYC).", "r²SCAN response to a field in VASP, 4 runs (97 to 102 atoms): 1,814 to 3,745 s each on 16 vCPUs (AMD EPYC).", "r²SCAN+rVV10 force constants in VASP, 4 runs (97 to 102 atoms): 679 to 1,769 s each on 16 vCPUs (AMD EPYC).", "r²SCAN+rVV10 elastic constants in VASP, 6 runs (97 to 102 atoms): 1,556 to 3,986 s each on 16 vCPUs (AMD EPYC).", "HSE06 levels in VASP, 4 runs (97 to 102 atoms): 255 to 459 s each on 16 vCPUs (AMD EPYC).", "r²SCAN optical spectrum in VASP, 4 runs (97 to 102 atoms): 718 to 1,107 s each on 16 vCPUs (AMD EPYC)."]}